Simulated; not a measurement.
{"formula": "C5H5AgClN3O3", "space_group": "P2_12_12", "property": "effective masses", "method": {"name": "r²SCAN+rVV10 without spin–orbit coupling or phonons, as the bare bands' conductivity masses, averaged over each edge's carriers at 300 K", "program": "The DFT code and BoltzTraP2 26.3.1"}, "notes": ["The layers lie in the ac plane.", "A carrier's mass is the harmonic mean over directions.", "The distance to the next band is the least at one k-point, among the states within 0.1 eV of the edge.", "A density-of-states mass gives the effective density of states at 300 K, and can lie under the conductivity mass where a band isn't parabolic.", "Values are capped at 50 mₑ. A heavier mass is only rough, and the interpolation's noise can make it far too light.", "Coordinates of k are in the reciprocal axes of the conventional cell.", "The remaining notes are on the crystal's structure and ground state.", "r²SCAN+rVV10 puts Cu's and Ag's filled d levels too high, so such a compound's gap is typically 0.6 to 1.1 eV too narrow, and can close."], "caution": "Some of these results are doubtful; see the notes after them.", "values": {"electron_mass_mₑ": 5.4, "electron_masses_by_direction_mₑ": {"along a": 2.0, "along c": 25, "along b": "over 50"}, "electron_mass_within_layers_mₑ": 3.8, "electron_density_of_states_mass_mₑ": 9.0, "effective_density_of_conduction_states_at_300_K_per_cm3": 6.8e+20, "conduction_bottom_at": "zone-boundary point k = (0.5, 0, 0)", "distance_to_the_next_conduction_band_eV": 0.0, "hole_mass_mₑ": 22, "hole_masses_by_direction_mₑ": {"along b": 15, "along c": 24, "along a": 36}, "hole_mass_within_layers_mₑ": 29, "hole_density_of_states_mass_mₑ": 13, "effective_density_of_valence_states_at_300_K_per_cm3": 1.2e+21, "valence_top_at": "zone-boundary point k = (0, 0, 0.5)", "distance_to_the_next_valence_band_eV": 0.0}, "structure": {"cell": {"a": 7.677, "b": 13.062, "c": 8.171}, "sites": [["Ag", "4c", 0.1007, 0.2337, 0.2965], ["C", "4c", 0.085, 0.6528, 0.009], ["C", "4c", 0.1618, 0.5817, 0.2548], ["C", "4c", 0.1869, 0.5847, 0.9178], ["C", "4c", 0.2238, 0.0101, 0.9927], ["C", "4c", 0.2357, 0.0094, 0.8235], ["O", "4c", 0.1268, 0.3969, 0.5315], ["O", "4c", 0.1245, 0.9058, 0.3423], ["O", "4c", 0.1791, 0.7773, 0.5021], ["N", "4c", 0.0718, 0.6521, 0.1702], ["N", "4c", 0.2061, 0.5954, 0.7494], ["N", "4c", 0.2272, 0.86, 0.4376], ["H", "4c", 0.0949, 0.6162, 0.6902], ["H", "4c", 0.1461, 0.5834, 0.3861], ["H", "4c", 0.1465, 0.9537, 0.0575], ["H", "4c", 0.1678, 0.9517, 0.7526], ["H", "4c", 0.2599, 0.5314, 0.698], ["Cl", "4c", 0.0298, 0.2536, 0.9042]], "relaxed_in": "r²SCAN+rVV10", "starting_structure": "a measured one from the Crystallography Open Database"}, "ground_state": {"method": "r²SCAN+rVV10", "program": "dft", "energy_above_hull_meV_per_atom": 459, "magnetic_order": "none"}, "notes_on_the_results": {"notes": ["Electrons, whose edge lies at the zone-boundary point k = (0.5, 0, 0): 2.04 mₑ along a, 24.6 along c and 51 along b, with a harmonic mean of 5.44. Within the layers the mass runs from 2.04 mₑ along a to 24.6 along c, with a harmonic mean of 3.76. Their density-of-states mass, with all bands and valleys, is 9.04 mₑ. Two bands meet at the edge, to within 5 meV.", "The remaining notes are on the crystal's structure and ground state.", "Its volume ends 5% smaller than in the measured structure from which it began. The calculation leaves out thermal and zero-point expansion."], "on_the_method": {"known_error": "We have no test on bands as narrow as its electrons' and holes', whose masses depend strongly on the functional, and whose real carriers often hop as small polarons."}}, "run_times": {"this_property": ["r²SCAN+rVV10 single point with band energies, 6 runs (72 atoms, 18 k-points): from 16 s (bands at 2 k-points) to 3.2 min (bands at 320 k-points) on 16 vCPUs (AMD EPYC), summing to 11 min.", "BoltzTraP2, band interpolation and Boltzmann transport (72 atoms, 10 bands, 261 irreducible k-points): 5 s on 4 vCPUs (AMD EPYC).", "Together these used 3.1 vCPU-hours."]}}